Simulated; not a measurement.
{"formula": "Eu", "space_group": "Im-3m", "property": "relaxed structure and ground state", "method": {"name": "BLYP", "program": "dft", "in_general": "The crystal is relaxed with density functional theory in a plane-wave PAW code, using BLYP, a GGA functional, with spin. DFT starts from a learned potential's guess (PET-MAD or PET-OMat) where that lies near the starting structure, and from the starting structure too where the guess goes far. A few collinear magnetic orders are tried wherever a moment survives, and the relaxation keeps the starting symmetry unless such an order lowers it. All this is at 0 K, for perfectly ordered crystals, without zero-point energy, spin–orbit coupling, a Hubbard U or long-range dispersion forces."}, "notes": ["Eu's 4f electrons are in the valence. Functionals often place such levels poorly, and we haven't tested BLYP on them."], "caution": "Some of these results are doubtful; see the notes after them.", "values": {"volume_Å3_per_atom": 44.3, "density_g_per_cm3": 5.7, "formation_energy_eV_per_atom": 0.0, "band_gap_eV": 0.0, "magnetic_order": "antiferromagnetic", "net_spin_moment_μB_per_formula_unit": 0.0, "largest_atomic_spin_moment_μB": 7.04}, "structure": {"cell": {"a": 4.458}, "sites": [["Eu", "2a", 0, 0, 0]], "relaxed_in": "BLYP", "starting_structure": "a measured one from the Crystallography Open Database", "before_relaxation": {"space_group": "Im-3m", "cell": {"a": 4.551}, "sites": [["Eu", "2a", 0, 0, 0]]}}, "measured": ["Measured at 5 K: a = 4.551 Å (Wyckoff, Crystal Structures, volume 1, 1963; COD 9008534). The relaxed volume is 6.0% smaller."], "notes_on_the_results": {"notes": ["Relaxed Eu: space group Im-3m, 1 atom in the primitive cell, 44.30 Å³ per atom, 5.70 g/cm³", "Neighbours: Eu has 14 Eu (8 at 3.86 and 6 at 4.46 Å).", "Formation energy: 0.000 eV per atom, from bcc Eu (space group Im-3m, antiferromagnetic in BLYP).", "Magnetism: antiferromagnetic, with no net moment. Spins are opposed in 1/4 of the Eu–Eu pairs at 3.86 Å and in 1/3 at 4.46 Å. The spins form (110) layers 3.2 Å apart, two up and two down. The moments within atomic spheres, whose radii are about 0.4 of each atom's shortest bond and so grow with it, are Eu ±7.04 μB.", "This is the lowest state found from five collinear starts. On the structure relaxed from parallel spins, rougher runs with fewer k-points give the states these energies in meV per Eu, by the share of Eu–Eu pairs that are opposed: this order (1/4 at 3.86 Å and 1/3 at 4.46 Å), −10.3; parallel, 0; half at 3.86 Å and 2/3 at 4.46 Å, +2.4; half at 3.86 Å and all at 4.46 Å, +5.7; all at 3.86 Å and none at 4.46 Å, +23. With each relaxed and with the full k-points, this state lies 10.0 meV per Eu below parallel spins.", "By our own fit to the orders' energies, the couplings compete. So a non-collinear order, which this search leaves out, is likely to be lower.", "This order strains the crystal by up to 0.8% and shifts atoms by up to 0.01 Å, which is averaged out in the structure above.", "Band gap (BLYP): none, so it is a metal. The density of states at the Fermi level, averaged over about 0.1 eV, is 1.05 per eV per atom."]}, "run_times": {"this_calculation": ["The learned potential PET-OMat, first guess at the structure, which DFT may not use (1 atom): 11 s on 4 vCPUs (AMD EPYC).", "BLYP single point, 9 runs (spin-polarised): from 2 s (1 atom, 6×6×6 k-mesh) to 35 s (4 atoms, 432 k-points, light settings) on 4 vCPUs, summing to 2.2 min.", "BLYP relaxation, 4 runs (spin-polarised): from 14 s (1 atom, 17×17×17 k-mesh, 4 steps) to 59 s (2 atoms, 968 k-points, 9 steps) on 4 vCPUs (AMD EPYC), summing to 1.9 min.", "BLYP relaxation, 2 runs (spin-polarised): 37 s (2 atoms, 4,000 k-points, 6 steps) and 4.0 min (4 atoms, 2,000 k-points, 9 steps) on 16 vCPUs.", "BLYP single point with band energies (4 atoms, 2,000 k-points, bands at 243 k-points, spin-polarised): 44 s on 16 vCPUs (AMD EPYC).", "Together these used 1.7 vCPU-hours."]}}